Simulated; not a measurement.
{"formula": "ScMn5Pt6", "space_group": "Cmmm", "property": "relaxed structure and formation energy", "method": {"name": "r²SCAN", "program": "our DFT code", "known_error": "On magnetic metals in our tests, it missed measured formation enthalpies by 0.08 eV per atom and volumes by 2% on average. Its competing phases and elements may have used any of our builds. Put on one zero, their energies agreed within 0.13 meV per atom in nine of ten, but about one magnetic run in fifty ended in another state."}, "notes": ["A learned potential took the relaxation's first steps, and DFT finished it. No distortion of lower symmetry was looked for, except any that an order of spins or orbitals brings, so the crystal may be unstable against one.", "The values with spin–orbit coupling rest on a further run, with no atom moved and the spins started along c. All the others leave it out. In our tests on six compounds, our DFT code and VASP differed by 0.01 eV per atom on average in the coupling's effect on the formation energy.", "The hull is built from a list of measured and predicted phases of these elements, in the same method. Most of those were relaxed by a learned potential and then loosely by DFT, which in a few left the potential's cell as it was.", "In our tests the cohesive energies of 22 transition metals missed by 0.4 eV per atom on average, and a compound carries its elements' errors in proportion.", "The states at the Fermi level are averaged over about 0.1 eV.", "A label such as Mn1 counts that element's sites, in the structure's order.", "The formation energy is relative to hcp Sc (ferromagnetic in r²SCAN, unlike the real metal; the moments lower that metal by about 40 meV per Sc atom), antiferromagnetic δ-Mn (lower in r²SCAN than its usual form) and fcc Pt.", "Our list of phases has no other structure of this formula, so none was compared.", "r²SCAN can give a metal moments that are too large, or that the real one lacks, and can choose the wrong order.", "r²SCAN's large moments on Mn made several metals' volumes over 5% too large in our tests."], "structure": {"cell": {"a": 4.053, "b": 12.219, "c": 7.346}, "sites": [["Sc", "2a", 0, 0, 0], ["Mn", "2d", 0, 0, 0.5], ["Mn", "4i", 0, 0.3272, 0], ["Mn", "4j", 0, 0.3352, 0.5], ["Pt", "4l", 0, 0.5, 0.2515], ["Pt", "8n", 0, 0.1688, 0.2534]], "relaxed_in": "r²SCAN", "before_relaxation": {"source": "a calculated one from the Alexandria database", "space_group": "Cmmm", "cell": {"a": 4.167, "b": 12.486, "c": 7.153}, "sites": [["Sc", "2a", 0, 0, 0], ["Mn", "2d", 0, 0, 0.5], ["Mn", "4i", 0, 0.3304, 0], ["Mn", "4j", 0, 0.3341, 0.5], ["Pt", "4l", 0, 0.5, 0.2553], ["Pt", "8n", 0, 0.1681, 0.2549]]}}, "values": {"formation_energy_eV_per_atom": -0.835, "energy_above_hull_meV_per_atom": 21, "cohesive_energy_eV_per_atom": 5.36, "band_gap_eV": 0.0, "states_at_fermi_level_per_eV_per_atom": 0.25, "unenhanced_sommerfeld_coefficient_mJ_per_K2_per_mol_of_atoms": 0.59, "density_g_per_cm3": 13.6, "volume_Å3_per_atom": 15.16, "magnetic_order": "antiferromagnetic", "kind_of_order_is_decided_in_this_method": true, "net_moment_μB_per_formula_unit": 0.0, "formation_energy_with_spin_orbit_eV_per_atom": -0.813, "band_gap_with_spin_orbit_eV": 0.0, "states_at_fermi_level_with_spin_orbit_per_eV_per_atom": 0.26, "dimensions_of_bonding": 3, "is_polar": false, "nearest_neighbours_Å": {"Mn–Pt": 2.69, "Sc–Pt": 2.74}, "neighbours": {"Sc": "8 Pt (4 at 2.74 and 4 at 2.78 Å) and 4 Mn at 2.93 Å [cuboctahedron]", "Mn1": "8 Pt (4 at 2.73 and 4 at 2.74 Å) and 4 Mn at 2.86 Å [cuboctahedron]", "Mn2": "8 Pt (2 at 2.69, 4 at 2.75 and 2 at 2.81 Å), 2 Mn at 2.77 Å and 2 Sc at 2.93 Å [cuboctahedron]", "Mn3": "8 Pt at 2.72 Å and 4 Mn (2 at 2.86 and 2 at 2.90 Å) [cuboctahedron]", "Pt1": "6 Mn (2 at 2.72, 2 at 2.73 and 2 at 2.81 Å), 2 Sc at 2.74 Å and 4 Pt at 2.89 Å [cuboctahedron]", "Pt2": "7 Mn at 2.69 to 2.75 Å, 1 Sc at 2.78 Å and 4 Pt (2 at 2.84 and 2 at 2.89 Å) [cuboctahedron]"}, "lowest_mixture_of_other_formulas": [{"formula": "MnPt", "space_group": "P4/mmm", "share_of_atoms": 0.667, "formation_energy_eV_per_atom": -0.76, "structure_is_from": "the Materials Project"}, {"formula": "ScMnPt2", "space_group": "P4/mmm", "share_of_atoms": 0.333, "formation_energy_eV_per_atom": -1.048, "structure_is_from": "OQMD"}], "energy_above_that_mixture_meV_per_atom": 21}, "run_times": {"relaxation_and_ground_state": ["The learned potential PET-OMat, first guess at the structure, which DFT may not use (12 atoms): 8 s on 4 vCPUs (AMD EPYC).", "Our DFT code, r²SCAN single point, 12 runs (12 atoms, spin-polarised): from 20 s (48 k-points) to 78 s (192 k-points, light settings) on 4 vCPUs (Intel Xeon), summing to 7.8 min.", "Our DFT code, r²SCAN single point, 24 runs (spin-polarised): from 12 s (24 atoms, 96 k-points, light settings) to 1.8 min (24 atoms, 240 k-points) on 16 vCPUs, summing to 15 min.", "Our DFT code, r²SCAN relaxation, 9 runs (spin-polarised): from 19 s (12 atoms, 216 k-points, 6 steps) to 2.7 min (24 atoms, 240 k-points, 4 steps) on 16 vCPUs, summing to 10 min.", "Our DFT code, r²SCAN single point with band energies (24 atoms, 240 k-points, bands at 120 k-points, spin-polarised): 53 s on 16 vCPUs (AMD EPYC).", "Our DFT code, r²SCAN single point with density of states (24 atoms, 48 k-points, 384-point k-mesh for the density of states, spin-polarised): 74 s on 16 vCPUs (Intel Xeon).", "Our DFT code, r²SCAN+SOC single point with density of states (24 atoms, 48 k-points, 384-point k-mesh for the density of states): 2.3 min on 16 vCPUs (Intel Xeon).", "Together these used 8.5 vCPU-hours."]}}